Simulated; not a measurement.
{"title": "Co-reactant's ligand exchange, on α-cristobalite SiO₂(101) with 4.9 single silanols per nm²: first NiCp₂ binds at O–H and loses Cp as CpH; and in this step HCOOH replaces the grafted group's Cp with O₂CH, releasing CpH", "sort": "co-reactant's ligand exchange", "process": "Steps of this sort occur in a co-reactant's half-cycle of atomic layer deposition. These molecules and this surface are one of many combinations that were calculated for comparison, and need not be a working process.", "equation": "O–Ni(C₅H₅)* + HCOOH → O–Ni(O₂CH)* + CpH", "notation": "A star marks what is bound to the surface. The atoms before a grafted atom count the surface's hydrogens that its ligands have taken, and it may be bonded to more. Cp is cyclopentadienyl.", "surface": "α-cristobalite SiO₂(101) with 4.9 single silanols per nm², carrying the product of O–H* + NiCp₂ → O–Ni(C₅H₅)* + CpH. Its Ni atom is bonded to one O of the face's own", "molecules": ["NiCp₂, bis(cyclopentadienyl)nickel", "HCOOH, formic acid", "CpH, cyclopentadiene"], "series": [{"series": "on α-cristobalite SiO₂(101) with 4.9 single silanols per nm²: first M(C₅H₅)₂ binds at O–H and loses Cp as CpH; and in this step HCOOH replaces the grafted group's Cp with O₂CH, releasing CpH", "what_changes": "the central atom M", "here": "Ni"}, {"series": "on α-cristobalite SiO₂(101) with 4.9 single silanols per nm²: first NiL₂ binds at O–H and loses L as HL; and in this step HCOOH replaces the grafted group's L with O₂CH, releasing HL", "what_changes": "the ligand L", "here": "Cp"}, {"series": "on α-cristobalite SiO₂(101) with 4.9 single silanols per nm²: first NiCp₂ binds at O–H and loses Cp as CpH; and in this step HY replaces the grafted group's Cp with Y, releasing CpH", "what_changes": "the molecule HY", "here": "HCOOH"}], "method": {"slab": "The slab was cut from the bulk crystal, with two sheets of tetrahedra. Its lowest layers are held at the bulk's places, and their cut bonds are capped with H. Its top was annealed with the learned potential PET-MAD-S 1.6, and r²SCAN+rVV10 then chose among several forms. The cell has r²SCAN+rVV10's own lattice constants. For this record DFT relaxed all but the 40 held atoms of the slab's 122 (NiSi₃₂C₅H₂₀O₆₄), in a periodic cell of 12.86 by 12.86 Å at 99° (1.63 nm²) that is 25 Å high.", "dft": "Plane-wave PAW DFT in our DFT code, with a cutoff of 540 eV (around which the plane waves fade out), the Γ point alone, Gaussian smearing of 0.01 eV and a dipole correction. Each gas is one molecule in a box, at the same cutoff. Structures were converged on r²SCAN+rVV10's own forces, to 0.03 eV/Å unless a doubt says otherwise, by our optimiser, in which a learned potential only chooses the next point. Each energy is then a single point with a search for lower electronic states, magnetic ones included. The values in HSE06-D3(BJ), rev-vdW-DF2, RPBE and ωB97M-V are such single points on r²SCAN+rVV10's structures, and not those methods' own minima or saddles. RPBE has no dispersion term, so can put a state that dispersion binds, as it does a large adsorbed molecule, far too high.", "search": "Paths were searched with the potential PET-MAD (PET-MAD-S 1.6, learned from r²SCAN without spin), with D3(BJ) added. From 4 choices of reacting atoms it relaxed 267 poses with the bonds half made, tried to climb from 34 of them to saddles, and drove the bonds from 20 other starts, and found 32 paths, repeats included. The choices were of these sorts: at the grafted Ni, with the molecule's hydrogen going straight to the C₅H₅; at the grafted Ni, with the acid's other oxygen binding. A second learned potential made 166 further searches for saddles and relaxed 200 poses of the adsorbed gas. 7 of the lowest paths were then tried in DFT. The record gives one that runs downhill from the gas if there is one, and otherwise the lowest, preferring those without side reactions. Each saddle has a negative curvature in DFT, and was followed down on both sides. A lower path, or another reaction altogether, may exist. Any barrier between the gas and the path's start wasn't searched for in DFT.", "zero_point_terms": "They are harmonic, from the vibrations of 17 atoms at and around the reacting bonds, with all the others held. Each is for r²SCAN+rVV10's own states, and needn't suit a method whose value is between others."}, "known_errors": ["This sort of step missed our check against measurements. Against 4 measured apparent activation energies, of silanes with silica's OH and of water with Al–CH₃, with zero-point terms added, r²SCAN+rVV10 was off by 0.27 eV on average (31% of their mean size), and too low in 2. On the same structures the error was 0.26 eV (30%) in HSE06-D3(BJ), 0.28 eV (33%) in rev-vdW-DF2, 0.48 eV (56%) in RPBE. Of 5 differences over 0.3 eV between those cases, r²SCAN+rVV10 had the right sign in 3, and was off by 0.45 eV (55%) on average. One reference was measured in supercritical CO₂, and one is our slope through two measured rates. No barrier of a metal precursor, or on a nitride, was checked. As a rough test of energies, one molecule's ligand exchanges in r²SCAN+rVV10 released this share of a whole cycle's measured heat, which includes the film's condensation: 72% for Al₂O₃.", "In 97 random steps of this kind, searched with one potential, a second search with twice the tries found a path more than 0.1 eV lower, or one with no barrier, in 16, where barriers averaged 0.9 eV. Three slower ones hadn't ended, and neither search can find a mechanism that wasn't among its routes.", "On our structures, mostly of non-metals, VASP's single points repeated 133 of r²SCAN+rVV10's barriers to 0.008 eV on average (1% of their mean size), and 159 reaction energies to 0.012 eV (1%). A finer k-mesh moved such values by under 0.01 eV on average (under 1%), and by 0.17 eV at most.", "Energies are electronic ones, extrapolated to no smearing, with no zero-point, thermal or entropy terms and no spin–orbit coupling. They hold for this slab and coverage, and the slab's size wasn't varied for this case."], "doubts": ["Some of these results are doubtful; see the notes after them."], "reacting_bonds": {"site_and_mechanism": "at the grafted Ni, with the acid's other oxygen binding", "bonds_to_form": ["H126–C114", "Ni112–O125"], "bonds_to_break": ["O123–H126"], "bonds_free_to_break_or_stay": ["Ni112–C113", "Ni112–C114", "Ni112–C115", "Ni112–C116", "Ni112–C117"]}, "outcome": "One saddle was found on the path. The path's largest rise is from the adsorbed complex to the products apart.", "values": [{"quantity": "barrier", "definition": "The energy of the saddle less that of the adsorbed complex. The path itself starts 0.40 eV above the latter, and no barrier between those two was calculated.", "eV": {"r²SCAN+rVV10": 0.97, "HSE06-D3(BJ)": 1.29, "rev-vdW-DF2": 0.61, "RPBE": 0.86, "ωB97M-V": 1.45}, "agreement": "The slab's 4 methods with dispersion span 0.84 eV, or 87% of r²SCAN+rVV10's value.", "zero_point_term_to_add_eV": {"r²SCAN+rVV10": -0.14}}, {"quantity": "saddle's energy from the gas", "definition": "The energy of the saddle less that of the reactants apart. It's negative where the saddle lies below the gas's level.", "eV": {"r²SCAN+rVV10": 0.04, "HSE06-D3(BJ)": 0.46, "rev-vdW-DF2": -0.1, "RPBE": 0.8, "ωB97M-V": 0.54}, "agreement": "The slab's 4 methods with dispersion disagree on the sign, and span 0.64 eV. RPBE, without dispersion, has the same sign as r²SCAN+rVV10.", "zero_point_term_to_add_eV": {"r²SCAN+rVV10": -0.09}}, {"quantity": "reverse barrier", "definition": "The energy of the saddle less that of the path's end.", "eV": {"r²SCAN+rVV10": 0.75, "HSE06-D3(BJ)": 0.58, "rev-vdW-DF2": 0.74, "RPBE": 0.82, "ωB97M-V": 0.69}, "agreement": "The slab's 4 methods with dispersion span 0.17 eV, or 23% of r²SCAN+rVV10's value.", "zero_point_term_to_add_eV": {"r²SCAN+rVV10": -0.15}}, {"quantity": "largest rise", "definition": "Each method's own largest rise from one state to a later one, between the reactants and the products, among the states that it calculated. In r²SCAN+rVV10 it's from the adsorbed complex to the products apart.", "eV": {"r²SCAN+rVV10": 1.73, "HSE06-D3(BJ)": 1.52, "rev-vdW-DF2": 2.0, "RPBE": 0.86, "ωB97M-V": 1.56}, "agreement": "The slab's 4 methods with dispersion span 0.48 eV, or 28% of r²SCAN+rVV10's value.", "zero_point_term_to_add_eV": {"r²SCAN+rVV10": -0.08}}, {"quantity": "adsorption energy", "definition": "The energy of the adsorbed complex less that of the reactants apart. It's negative where the gas binds, before it reacts. Only places near the reacting sites were searched.", "eV": {"r²SCAN+rVV10": -0.93, "HSE06-D3(BJ)": -0.83, "rev-vdW-DF2": -0.71, "RPBE": -0.06, "ωB97M-V": -0.91}, "agreement": "The slab's 4 methods with dispersion agree on the sign, and span 0.22 eV, or 24% of r²SCAN+rVV10's value. RPBE, without dispersion, has the same sign as r²SCAN+rVV10.", "zero_point_term_to_add_eV": {"r²SCAN+rVV10": 0.05}}, {"quantity": "reaction energy", "definition": "The energy of the products apart less that of the reactants apart. It's negative where the step releases energy. The surface after was relaxed from this path's end, and may not be in its lowest form.", "eV": {"r²SCAN+rVV10": 0.81, "HSE06-D3(BJ)": 0.69, "rev-vdW-DF2": 1.16, "RPBE": 0.77, "ωB97M-V": 0.65}, "agreement": "The slab's 4 methods with dispersion agree on the sign, and span 0.51 eV, or 63% of r²SCAN+rVV10's value. RPBE, without dispersion, has the same sign as r²SCAN+rVV10.", "zero_point_term_to_add_eV": {"r²SCAN+rVV10": -0.03}}, {"quantity": "reaction energy to the lowest product found", "definition": "The same equation's energy, to the lowest product of a separate search over sites and conformers, which a learned potential proposed and DFT relaxed. No path to that product was calculated. This case's series take this value. Its route or site, before it relaxed: at the grafted Ni, with the molecule's hydrogen going straight to the C₅H₅. In it Ni112 is bonded to O104, O125, O123, O97 and C124; O123 is bonded to C124 and Ni112.", "eV": {"r²SCAN+rVV10": 0.07, "HSE06-D3(BJ)": 0.03, "rev-vdW-DF2": 0.53, "RPBE": 0.46, "ωB97M-V": -0.08}, "agreement": "The slab's 4 methods with dispersion disagree on the sign, and span 0.61 eV. RPBE, without dispersion, has the same sign as r²SCAN+rVV10."}, {"quantity": "reaction energy before anything leaves", "definition": "The energy of the path's end less that of the reactants apart.", "eV": {"r²SCAN+rVV10": -0.71, "HSE06-D3(BJ)": -0.12, "rev-vdW-DF2": -0.84, "RPBE": -0.02, "ωB97M-V": -0.15}, "agreement": "The slab's 4 methods with dispersion agree on the sign, and span 0.72 eV, or 101% of r²SCAN+rVV10's value.", "zero_point_term_to_add_eV": {"r²SCAN+rVV10": 0.06}}, {"quantity": "desorption energy of what leaves", "definition": "The energy of the products apart less that of the path's end. It includes the surface's relaxation afterwards, and no barrier to it was searched for.", "eV": {"r²SCAN+rVV10": 1.51, "HSE06-D3(BJ)": 0.81, "rev-vdW-DF2": 2.0, "RPBE": 0.79, "ωB97M-V": 0.8}, "agreement": "The slab's 4 methods with dispersion agree on the sign, and span 1.20 eV, or 79% of r²SCAN+rVV10's value. RPBE, without dispersion, has the same sign as r²SCAN+rVV10.", "zero_point_term_to_add_eV": {"r²SCAN+rVV10": -0.1}}], "rate_constants": {"about": "log₁₀ of rates in s⁻¹ over one saddle at one site, by harmonic transition-state theory. Each takes its method's energies, and r²SCAN+rVV10's quantum vibrations of the atoms that the zero-point terms cover, with those under 50 cm⁻¹ raised to that. The spread is that of the methods with dispersion. It isn't the whole error, since tunnelling, other paths, anharmonic motion and the other atoms' entropy are left out. None is given where a barrier is too low for the theory, or from a molecule that the method binds by under 3kT. They haven't been checked against measurements, and aren't rates of growth or etching.", "tables": [{"of": "From the gas over the saddle. It's for a free site and an ideal gas at 1 Torr, and holds while adsorbed molecules mostly desorb again. None is given where they would mostly fill the site. The products lie above this saddle, so the whole step can be far slower.", "rates": [{"celsius": 100, "log10_per_second": {"r²SCAN+rVV10": 0.3, "HSE06-D3(BJ)": -5.3, "rev-vdW-DF2": 2.2, "RPBE": -9.9, "ωB97M-V": -6.4}, "spread_in_decades": 8.6}, {"celsius": 200, "log10_per_second": {"r²SCAN+rVV10": 0.2, "HSE06-D3(BJ)": -4.2, "rev-vdW-DF2": 1.7, "RPBE": -7.8, "ωB97M-V": -5.1}, "spread_in_decades": 6.8}, {"celsius": 300, "log10_per_second": {"r²SCAN+rVV10": 0.2, "HSE06-D3(BJ)": -3.5, "rev-vdW-DF2": 1.4, "RPBE": -6.4, "ωB97M-V": -4.2}, "spread_in_decades": 5.6}, {"celsius": 400, "log10_per_second": {"r²SCAN+rVV10": 0.2, "HSE06-D3(BJ)": -2.9, "rev-vdW-DF2": 1.2, "RPBE": -5.5, "ωB97M-V": -3.5}, "spread_in_decades": 4.7}]}, {"of": "From the adsorbed complex over the saddle. The molecule can desorb instead, so this doesn't rank gases by how readily they react. The products lie above this saddle, so the whole step can be far slower.", "rates": [{"celsius": 100, "log10_per_second": {"r²SCAN+rVV10": 0.7, "HSE06-D3(BJ)": -3.6, "rev-vdW-DF2": 5.5, "RPBE": null, "ωB97M-V": -5.8}, "spread_in_decades": 11.3}, {"celsius": 200, "log10_per_second": {"r²SCAN+rVV10": 3.1, "HSE06-D3(BJ)": -0.3, "rev-vdW-DF2": 6.9, "RPBE": null, "ωB97M-V": -2.0}, "spread_in_decades": 8.9}, {"celsius": 300, "log10_per_second": {"r²SCAN+rVV10": 4.6, "HSE06-D3(BJ)": 1.8, "rev-vdW-DF2": 7.8, "RPBE": null, "ωB97M-V": 0.4}, "spread_in_decades": 7.4}, {"celsius": 400, "log10_per_second": {"r²SCAN+rVV10": 5.7, "HSE06-D3(BJ)": 3.3, "rev-vdW-DF2": 8.4, "RPBE": null, "ωB97M-V": 2.1}, "spread_in_decades": 6.3}]}, {"of": "Backwards from the path's end over the saddle. The molecule can desorb instead, so this doesn't rank gases by how readily they react.", "rates": [{"celsius": 100, "log10_per_second": {"r²SCAN+rVV10": 4.6, "HSE06-D3(BJ)": 6.9, "rev-vdW-DF2": 4.6, "RPBE": 3.7, "ωB97M-V": 5.4}, "spread_in_decades": 2.3}, {"celsius": 200, "log10_per_second": {"r²SCAN+rVV10": 6.4, "HSE06-D3(BJ)": 8.2, "rev-vdW-DF2": 6.4, "RPBE": 5.6, "ωB97M-V": 7.0}, "spread_in_decades": 1.8}, {"celsius": 300, "log10_per_second": {"r²SCAN+rVV10": 7.5, "HSE06-D3(BJ)": 9.0, "rev-vdW-DF2": 7.6, "RPBE": 6.9, "ωB97M-V": 8.0}, "spread_in_decades": 1.5}, {"celsius": 400, "log10_per_second": {"r²SCAN+rVV10": 8.4, "HSE06-D3(BJ)": 9.6, "rev-vdW-DF2": 8.4, "RPBE": 7.8, "ωB97M-V": 8.8}, "spread_in_decades": 1.2}]}]}, "notes": ["HSE06-D3(BJ)'s values are less sure, since the program warned of the surface after the step (dispersion reference change)."], "states": {"about": "All of these are r²SCAN+rVV10's, unless a key names another method. An atom's number is its place in the cell, and a bonded neighbour is any atom within about 1.3 times the sum of the covalent radii, which at a saddle can be a mere contact. Energies count from the surface before the step, with any arriving gas far away. An imaginary wavenumber is from DFT's curvature along a direction that the optimiser's model gave, so its size is a lower limit. Stiff vibrations are the harmonic ones above 1300 cm⁻¹, of the atoms around the reacting bonds alone. Atoms' moments are Hirshfeld's. A slab's gap and edges are those of the whole thin slab at its k-points, surface states and underside included, so they aren't the material's own. Where a molecule has no bound empty level, its LUMO is a state of its box. The dipole is the whole cell's, and is positive where its positive end is on top.", "in_order": [{"state": "the surface before the step", "is": "a minimum", "lengths_Å": {"Ni112–C113": 2.09, "Ni112–C114": 2.11, "Ni112–C115": 2.13, "Ni112–C116": 2.12, "Ni112–C117": 2.1}, "bonded_neighbours_Å": {"Ni112": "O104 1.81, C113 2.09, C117 2.10, C114 2.11, C116 2.12, C115 2.13", "C113": "H118 1.08, C117 1.42, C114 1.43, Ni112 2.09", "C114": "H119 1.08, C115 1.42, C113 1.43, Ni112 2.11", "C115": "H120 1.08, C116 1.42, C114 1.42, Ni112 2.13", "C116": "H121 1.08, C115 1.42, C117 1.42, Ni112 2.12", "C117": "H122 1.08, C113 1.42, C116 1.42, Ni112 2.10"}, "bader_charges_e": {"Ni112": 0.93, "C113": -0.13, "C114": -0.12, "C115": -0.1, "C116": -0.11, "C117": -0.12}, "moments_muB": {"cell": 2.0, "Ni112": 1.4, "O104": 0.12}, "gap_eV": {"r²SCAN+rVV10": 1.99, "HSE06-D3(BJ)": 3.66}, "band_edges_from_the_vacuum_eV": {"r²SCAN+rVV10": {"highest_filled": -5.7, "lowest_empty": -3.71}, "HSE06-D3(BJ)": {"highest_filled": -6.42, "lowest_empty": -2.75}}, "dipole_e_Å": 0.32}, {"state": "the arriving gas", "is": "a molecule of CH₂O₂", "lengths_Å": {"O123–H126": 0.97}, "stiff_vibrations_per_cm": [1303, 1405, 1809, 3031, 3708], "bonded_neighbours_Å": {"O123": "H126 0.97, C124 1.34", "O125": "C124 1.20", "H126": "O123 0.97"}, "bader_charges_e": {"O123": -1.15, "O125": -1.21, "H126": 0.59}, "homo_lumo_gap_eV": {"r²SCAN+rVV10": 6.06, "HSE06-D3(BJ)": 7.47}}, {"state": "the adsorbed complex", "is": "a minimum off the path, the lowest that was found with the gas whole, which may lie at another site", "energy_eV": -0.93, "lengths_Å": {"O123–H126": 1.0, "O125–Ni112": 2.06, "H126–O97": 1.69}, "bonded_neighbours_Å": {"O97": "H108 0.97, Si73 1.64", "Ni112": "O104 1.87, O125 2.06, C117 2.14, C114 2.14, C113 2.14, C115 2.17, C116 2.17", "O123": "H126 1.00, C124 1.30", "O125": "C124 1.22, Ni112 2.06", "H126": "O123 1.00"}, "bader_charges_e": {"O97": -1.46, "Ni112": 1.04, "O123": -1.21, "O125": -1.24, "H126": 0.66, "sum over the atoms from the gas": 0.01}, "moments_muB": {"cell": 2.0, "Ni112": 1.43}, "gap_eV": {"r²SCAN+rVV10": 1.57, "HSE06-D3(BJ)": 3.41}, "dipole_e_Å": 0.26}, {"state": "the path's start", "is": "a minimum", "energy_eV": -0.53, "lengths_Å": {"H126–C114": 3.07, "Ni112–O125": 1.97, "O123–H126": 0.99, "Ni112–C113": 2.09, "Ni112–C114": 2.16, "Ni112–C115": 2.14, "Ni112–C116": 2.08, "Ni112–C117": 2.12}}, {"state": "the saddle", "is": "a saddle", "energy_eV": 0.04, "lengths_Å": {"H126–C114": 1.39, "Ni112–O125": 1.91, "O123–H126": 1.33, "Ni112–C113": 2.15, "Ni112–C114": 2.22, "Ni112–C115": 2.09, "Ni112–C116": 2.03, "Ni112–C117": 2.1}, "angles_deg": {"O123–H126–C114": 163, "Ni112–C114–H126": 70, "C113–Ni112–O125": 101, "C114–Ni112–O125": 107, "C115–Ni112–O125": 141, "C116–Ni112–O125": 166, "C117–Ni112–O125": 126}, "imaginary_wavenumber_per_cm": 1229, "bonded_neighbours_Å": {"Ni112": "O104 1.85, O125 1.91, C116 2.03, C115 2.09, C117 2.10, C113 2.15, C114 2.22", "C113": "H118 1.08, C117 1.40, C114 1.47, Ni112 2.15", "C114": "H119 1.09, H126 1.39, C115 1.44, C113 1.47, Ni112 2.22", "C115": "H120 1.08, C116 1.42, C114 1.44, Ni112 2.09", "C116": "H121 1.08, C115 1.42, C117 1.43, Ni112 2.03", "C117": "H122 1.08, C113 1.40, C116 1.43, Ni112 2.10", "O123": "C124 1.27", "O125": "C124 1.26, Ni112 1.91", "H126": "C114 1.39"}, "bader_charges_e": {"Ni112": 0.98, "C113": -0.12, "C114": -0.2, "C115": -0.07, "C116": -0.1, "C117": -0.08, "O123": -1.2, "O125": -1.19, "H126": 0.4}, "gap_eV": {"r²SCAN+rVV10": 1.68, "HSE06-D3(BJ)": 3.8}, "dipole_e_Å": 0.64}, {"state": "the path's end", "is": "a minimum", "energy_eV": -0.71, "lengths_Å": {"H126–C114": 1.09, "Ni112–O125": 1.86, "O123–H126": 2.77, "Ni112–C113": 2.1, "Ni112–C114": 2.43, "Ni112–C115": 2.06, "Ni112–C116": 1.99, "Ni112–C117": 2.01}, "bonded_neighbours_Å": {"Ni112": "O104 1.83, O125 1.86, C116 1.99, C117 2.01, C115 2.06, C113 2.10", "C113": "H118 1.08, C117 1.39, C114 1.50, Ni112 2.10", "C114": "H126 1.09, H119 1.10, C115 1.50, C113 1.50", "C115": "H120 1.08, C116 1.40, C114 1.50, Ni112 2.06", "C116": "H121 1.08, C115 1.40, C117 1.45, Ni112 1.99", "C117": "H122 1.08, C113 1.39, C116 1.45, Ni112 2.01", "O123": "C124 1.23", "O125": "C124 1.29, Ni112 1.86", "H126": "C114 1.09"}, "bader_charges_e": {"Ni112": 1.0, "C113": -0.08, "C114": 0.04, "C115": -0.07, "C116": -0.08, "C117": -0.09, "O123": -1.26, "O125": -1.17, "H126": 0.1}, "gap_eV": {"r²SCAN+rVV10": 2.4, "HSE06-D3(BJ)": 4.49}, "dipole_e_Å": 0.84}, {"state": "the surface after the step", "is": "a minimum", "lengths_Å": {"Ni112–O125": 2.02}, "stiff_vibrations_per_cm": [1309, 1382, 1565, 3066], "bonded_neighbours_Å": {"Ni112": "O104 1.87, O123 2.01, O125 2.02, O85 2.06, C124 2.33", "O123": "C124 1.28, Ni112 2.01", "O125": "C124 1.25, Ni112 2.02"}, "bader_charges_e": {"Ni112": 1.26, "O123": -1.23, "O125": -1.2}, "moments_muB": {"cell": 2.0, "Ni112": 1.66, "O104": 0.13}, "gap_eV": {"r²SCAN+rVV10": 2.25, "HSE06-D3(BJ)": 4.6}, "band_edges_from_the_vacuum_eV": {"r²SCAN+rVV10": {"highest_filled": -6.88, "lowest_empty": -4.62}, "HSE06-D3(BJ)": {"highest_filled": -8.1, "lowest_empty": -3.5}}, "dipole_e_Å": 0.04, "other_bonds_since_the_reactants": "O85–Ni112 and Ni112–O123 formed"}, {"state": "the leaving gas", "is": "a molecule of C₅H₆", "lengths_Å": {"H126–C114": 1.1}, "bonded_neighbours_Å": {"C113": "H118 1.08, C117 1.35, C114 1.50", "C114": "H119 1.10, H126 1.10, C113 1.50, C115 1.50", "C115": "H120 1.08, C116 1.35, C114 1.50", "C116": "H121 1.08, C115 1.35, C117 1.46", "C117": "H122 1.08, C113 1.35, C116 1.46", "H126": "C114 1.10"}, "bader_charges_e": {"C113": -0.05, "C114": 0.02, "C115": -0.05, "C116": -0.04, "C117": -0.04, "H126": 0.03}, "homo_lumo_gap_eV": {"r²SCAN+rVV10": 4.15, "HSE06-D3(BJ)": 5.0}}]}, "structures": {"about": "Positions in Å of the reacting groups and the atoms that hold them, with the vacuum along +z. The slab is periodic in its plane, so two bonded atoms may be printed a cell apart. The minima and saddles are r²SCAN+rVV10's.", "the path's start": "O104 4.72 11.34 14.11; Ni112 5.47 11.99 15.71; C113 6.48 12.30 17.51; C114 7.37 12.69 16.45; C115 7.57 11.58 15.63; C116 6.81 10.48 16.19; C117 6.19 10.91 17.38; H118 6.10 12.95 18.29; H119 7.79 13.68 16.31; H120 8.14 11.55 14.72; H121 6.76 9.49 15.75; H122 5.57 10.32 18.04; O123 5.20 15.04 14.74; C124 4.21 14.56 15.46; O125 4.11 13.41 15.86; H126 5.77 14.31 14.39; H127 3.45 15.31 15.69", "the saddle": "O104 4.85 11.40 14.15; Ni112 5.60 12.21 15.63; C113 6.84 12.89 17.24; C114 7.54 13.21 15.99; C115 7.65 11.94 15.32; C116 7.08 10.91 16.12; C117 6.61 11.51 17.33; H118 6.52 13.62 17.97; H119 8.34 13.96 15.92; H120 8.07 11.80 14.33; H121 7.03 9.87 15.83; H122 6.10 11.00 18.13; O123 5.83 15.12 15.23; C124 4.62 14.73 15.34; O125 4.25 13.57 15.62; H126 6.65 14.10 15.42; H127 3.84 15.47 15.16", "the path's end": "O104 4.86 11.48 14.20; Ni112 5.56 12.40 15.62; C113 6.94 13.33 16.90; C114 7.91 12.98 15.79; C115 7.45 11.59 15.49; C116 6.71 11.07 16.56; C117 6.38 12.17 17.44; H118 6.80 14.33 17.28; H119 8.96 13.01 16.12; H120 7.73 11.03 14.62; H121 6.37 10.05 16.65; H122 5.75 12.12 18.31; O123 5.69 15.38 15.28; C124 4.55 14.92 15.34; O125 4.23 13.69 15.52; H126 7.84 13.66 14.94; H127 3.67 15.58 15.23"}, "notes_on_the_results": {"doubts": ["The path's start lies 0.40 eV above the adsorbed complex. No path up to it was converged, so a higher saddle may lie there. Or a much easier way may start from that complex.", "The program warned of the lowest product in HSE06-D3(BJ) (dispersion reference change).", "One of the potential's lowest adsorbed complexes reacted as DFT relaxed it, by this step or another, so there may be a way with no barrier, or a deeper well before the saddle.", "The total spin changes between the path's start and the saddle. The crossing between the spin states wasn't calculated, and may lie higher or slow the step.", "The total spin changes between the path's end and the products apart. The crossing between the spin states wasn't calculated, and may lie higher or slow the step.", "This path's product lies 0.7 eV above the lowest that was found in r²SCAN+rVV10, so the rise to it is this path's alone, and the step's may be far lower.", "The single point of the path's start has a force of 1.25 eV/Å, where the run that made its structure had 0.03."]}, "run_times": ["search for the lowest product with the learned potential PET-MAD and D3(BJ), 2 runs (127 to 133 atoms): 596 to 611 s each on 16 vCPUs (AMD EPYC).", "first guesses at the step's saddles with the learned potential PET-MAD and D3(BJ), 2 runs (127 to 133 atoms): 331 to 535 s each on 16 vCPUs (AMD EPYC, Intel Xeon).", "relaxations with a learned potential, and not DFT, 3 runs (116 to 127 atoms): 31 to 66 s each on one shared H100.", "checks of the proposed structures with the learned potential PET-MAD and D3(BJ), 3 runs (127 to 133 atoms): 55 to 469 s each on 8 vCPUs (AMD EPYC, Intel Xeon).", "r²SCAN+rVV10 relaxation in our DFT code, with the learned potential PET-MAD choosing the steps, 26 runs (112 to 127 atoms): 32 to 1,154 s each on 16 vCPUs (AMD EPYC, Intel Xeon).", "r²SCAN+rVV10 single point in our DFT code, with a search for lower electronic states, 24 runs (112 to 127 atoms): 43 to 427 s each on 16 vCPUs (AMD EPYC, Intel Xeon, Intel Xeon Platinum 8488C).", "r²SCAN+rVV10 relaxation of a molecule in our DFT code, with the learned potential PET-MAD choosing the steps (21 atoms): 54 s on 16 vCPUs (AMD EPYC).", "r²SCAN+rVV10 single point of a molecule in our DFT code, with a search for lower electronic states (21 atoms): 27 s on 16 vCPUs (AMD EPYC).", "search for the step's paths with the learned potential PET-MAD and D3(BJ) (127 atoms): 7,753 s on 16 vCPUs (AMD EPYC).", "searches for saddles and their ends with a learned potential, and not DFT, 3 runs (127 atoms): 12 to 318 s each on one shared H100.", "turning groups about their bonds, with no energies: 3 s on 4 vCPUs (AMD EPYC).", "r²SCAN+rVV10 relaxation of a molecule in our DFT code, with the learned potential PET-MAD choosing the steps, 3 runs (5 to 11 atoms): 24 to 34 s each on 8 vCPUs (AMD EPYC, Intel Xeon).", "r²SCAN+rVV10 single point of a molecule in our DFT code, with a search for lower electronic states, 3 runs (5 to 11 atoms): 16 to 64 s each on 8 vCPUs (AMD EPYC, AMD EPYC 9755, Intel Xeon).", "r²SCAN+rVV10 search for saddles and their ends in our DFT code, with the learned potential PET-MAD choosing the steps (127 atoms): 4,033 s on 16 vCPUs (Intel Xeon).", "rev-vdW-DF2 single point in our DFT code, with a search for lower electronic states, 2 runs (116 to 122 atoms): 65 to 85 s each on 16 vCPUs (AMD EPYC).", "RPBE single point in our DFT code, with a search for lower electronic states, 2 runs (116 to 122 atoms): 60 to 322 s each on 16 vCPUs (AMD EPYC, Intel Xeon).", "HSE06-D3(BJ) single point in our DFT code, with a search for lower electronic states (116 atoms): 18 s on one H100.", "ωB97M-V single point in our DFT code, with a search for lower electronic states (116 atoms): 42 s on one H100.", "rev-vdW-DF2 single point of a molecule in our DFT code, with a search for lower electronic states, 2 runs (5 to 11 atoms): 10 to 81 s each on 8 vCPUs (AMD EPYC, Intel Xeon).", "RPBE single point of a molecule in our DFT code, with a search for lower electronic states, 2 runs (5 to 11 atoms): 7 to 9 s each on 8 vCPUs (AMD EPYC).", "HSE06-D3(BJ) single point of a molecule in our DFT code, with a search for lower electronic states, 2 runs (5 to 11 atoms): 16 to 22 s each on 8 vCPUs (AMD EPYC).", "ωB97M-V single point of a molecule in our DFT code, with a search for lower electronic states, 2 runs (5 to 11 atoms): 42 to 204 s each on 8 vCPUs (AMD EPYC, Intel Xeon).", "HSE06-D3(BJ) single point in our DFT code, with a search for lower electronic states (122 atoms): 381 s on 16 vCPUs (AMD EPYC 9755).", "ωB97M-V single point in our DFT code, with a search for lower electronic states (122 atoms): 1,248 s on 16 vCPUs (AMD EPYC).", "rev-vdW-DF2 single points on 4 structures in our DFT code, with a search for lower electronic states (127 atoms): 262 s on 16 vCPUs (AMD EPYC).", "RPBE single points on 4 structures in our DFT code, with a search for lower electronic states (127 atoms): 218 s on 16 vCPUs (AMD EPYC).", "HSE06-D3(BJ) single points on 4 structures in our DFT code, with a search for lower electronic states (127 atoms): 98 s on one H100.", "ωB97M-V single points on 4 structures in our DFT code, with a search for lower electronic states (127 atoms): 200 s on one H100.", "r²SCAN+rVV10 force constants by finite differences in our DFT code, 5 runs (116 to 127 atoms): 1,577 to 2,488 s each on 16 vCPUs (AMD EPYC, Intel Xeon).", "r²SCAN+rVV10 force constants by finite differences in our DFT code, 2 runs (5 to 11 atoms): 65 to 709 s each on 8 vCPUs (AMD EPYC, Intel Xeon)."]}